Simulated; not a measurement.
{"formula": "InGaIrO6", "space_group": "P-31c", "property": "magnetocrystalline anisotropy and orbital moments", "method": {"name": "r²SCAN with spin–orbit coupling, in the projected form, by second variation", "program": "dft", "known_error": "Our tests hardly cover such a crystal, and so don't give its error. r²SCAN has no unique form for spins that can tilt. On 60 random magnets with small cells, in the DFT code but with older PAW data and coarser k-meshes, the spin–orbit part in its multicollinear form, which we trust less, differed from the projected form's by a median of 21%, and had the other sign for 6. In the projected form, second variation came within 10% of self-consistent runs for 56 of the 58 of those that had both."}, "notes": ["These values belong to the calculated collinear order, which may well not be the real one, and another order would have others.", "With so heavy an element, second variation can be a third off a self-consistent result.", "With 4d and 5d ions we have set three insulators against measurements, whose sizes are uncertain by a factor of two or three. For SrRu₂O₆ and NaOsO₃ r²SCAN gave the measured easy axis, but a smaller size, by up to about five times, or fifteen with canting left out. For (NH₄)₂ReF₆, with rubidium standing in for its ammonium, it gave about twice the size that a powder's susceptibility suggests, and the other sign.", "The anisotropy is for 0 K, and includes the dipolar energy. We haven't tested the orbital moments against measurements.", "The remaining notes are on the crystal's structure and ground state.", "The magnetic orders were compared without spin–orbit coupling, which is strong on Ir, and can change which is lowest.", "r²SCAN can choose the wrong magnetic order, or give one to a crystal that really has none."], "caution": "The crystal's structure or ground state is in some doubt; see the notes after the results.", "structure": {"cell": {"a": 5.084, "c": 9.082}, "sites": [["In", "2b", 0, 0, 0], ["Ga", "2c", "1/3", "2/3", 0.25], ["Ir", "2d", "2/3", "1/3", 0.25], ["O", "12i", 0.0061, 0.359, 0.6349]], "relaxed_in": "r²SCAN", "starting_structure": "a calculated one from the Alexandria database"}, "values": {"anisotropy_constant_MJ_per_m3": 11.7, "anisotropy_energy_meV_per_magnetic_atom": 7.4, "easy_axis": "[0.35 0 1]", "hard_axis": "[1 0 −0.11]", "direction_is_clear_of_the_known_error": null, "orbital_moments_μB": {"spins along [0.35 0 1]": {"Ir": -0.017, "O": 0.009}, "spins along [120]": {"Ir": -0.003, "O": 0.009}}}, "ground_state": {"method": "r²SCAN", "program": "dft", "energy_above_hull_meV_per_atom": 49, "magnetic_order": "antiferromagnetic", "kind_of_order_is_decided_in_this_method": null}, "notes_on_the_results": {"notes": ["In the calculated order, spins are opposed in 2/3 of the Ir–Ir pairs at 5.08 Å and in 2/3 at 5.41 Å. The real crystal's pattern can be another.", "These values may be far off, even in sign, since it is an insulator whose Ir has a d orbital of the minority spin that is 54% full.", "Spin–orbit coupling is added to the collinear state by second variation. In r²SCAN the spin moments within atomic spheres are Ir ±1.04, O ±0.15 μB. Without spin–orbit coupling, and on a rough k-mesh, the gap is about 0.6 eV.", "The easiest direction comes out as [0.35 0 1]. Spins along [120] cost 7.41 meV per magnetic atom more, and along [1 0 −0.11], the hardest, 8.49. The barrier between the first two is K = 11.68 MJ/m³, to within about 0.04 from the k-points and their smearing. The order has less symmetry than the crystal, and this is for the domain whose spins are reversed by the shortest step along [110] and kept by that along a.", "In meV per magnetic atom, the energy along [120] less that along [0.35 0 1] is made of +7.40 from spin–orbit coupling in second variation and +0.01 from the dipolar fields between the atoms (without a sample's shape). Half the change in each element's spin–orbit energy is In −0.10, Ga +0.09, Ir +5.68, O +0.02. That splits what two elements cause together equally between them, and would add up to the first part if second order were exact.", "Orbital moments are means over a site's atoms, projected on orthogonalised (Löwdin) atomic orbitals, in second variation, and positive where parallel to the atom's spin.", "The dipolar part is summed over the spin density of the run without spin–orbit coupling. It leaves out each atom's field on itself, taking an atom to be all the points that lie nearest to it.", "In its projected form, r²SCAN sees the spin density only along the direction that is being tested, so a tilt of the spins away from that direction has no exchange field.", "The finest k-mesh has 360 points, with a smearing of 0.05 eV. The directions are compared by their free energies at that smearing. The PAW data and the cutoff, of 627 eV, are the defaults of the DFT code.", "The remaining notes are on the crystal's structure and ground state.", "The magnetic order is undecided, since the states that were compared may fill their orbitals differently.", "Without a U, the gap in r²SCAN of a compound with moments on an open d shell can be several times too narrow.", "Whether the kind of magnetic order is decided isn't given."]}, "run_times": {"this_property": ["r²SCAN single point (36 atoms, 45 k-points, spin-polarised): 13 s on 8 vCPUs (Intel Xeon).", "NumPy and SciPy, dipolar sum over the spin density: 12 s on 8 vCPUs (Intel Xeon).", "r²SCAN single point with force-theorem magnetic anisotropy, continued from the converged state (36 atoms, 45 k-points, 360-point k-mesh for the non-self-consistent bands, spin-polarised): 5.9 min on 8 vCPUs (Intel Xeon).", "Together these used 51 vCPU-minutes."]}}